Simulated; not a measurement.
{"formula": "ScSe", "space_group": "Fm-3m", "property": "vacancy", "of": {"defect": "Se vacancy", "charge": 0}, "method": {"name": "r²SCAN supercell, relaxed in a fixed cell", "program": "dft", "known_error": "In 25 pure metals the vacancy's energy was 0.3 eV from the measured one on average and up to 1.1 eV off; no alloy or metallic compound was checked, and of magnetic compounds only two oxides, whose O vacancies were 0.3 and 0.9 eV too high."}, "notes": ["It is in a supercell of 54 atoms that repeats every 11.6 Å.", "In the compound the chemical potential of Se is at most its element's, and wherever it is lower, the vacancy costs less by as much.", "The remaining notes are on the crystal's structure and ground state.", "A real form can lie above another if it is made at high pressure or temperature. DFT can also misrank two forms, as r²SCAN puts rutile above anatase, and hcp Co above bcc."], "caution": "The crystal's structure or ground state is in some doubt; see the notes after the results.", "values": {"formation_energy_with_its_atom_put_in_its_element_eV": 4.07, "the_same_with_no_atom_moved_eV": 4.17, "element_as": "trigonal Se (space group P3_121)", "change_of_net_moment_muB": 0.0}, "structure": {"cell": {"a": 5.46}, "sites": [["Sc", "4a", 0, 0, 0], ["Se", "4b", 0.5, 0.5, 0.5]], "relaxed_in": "r²SCAN", "starting_structure": "a measured one from the Crystallography Open Database"}, "ground_state": {"method": "r²SCAN", "program": "dft", "energy_above_hull_meV_per_atom": 33, "magnetic_order": "none"}, "notes_on_the_results": {"notes": ["Relaxing moves the nearest atoms: 6 Sc by 0.03 Å inwards on average.", "The final run's finer k-points raised the vacancy's energy by 0.13 eV, which is included. A learned potential (PET-OMat) gave DFT its first guess. It also pushed the atoms around this vacancy to look for other minima, and the lowest that it reached in that way led DFT to the same energy as another starting structure.", "The remaining notes are on the crystal's structure and ground state.", "The crystal lies 33 meV per atom above another structure of this formula, one built by analogy with a form of ScTe, in space group P6_3/mmc."]}, "run_times": {"this_property": ["The learned potential PET-OMat, relaxations of a supercell with a vacancy (53 atoms, 1 defect position): 46 s on 16 vCPUs (AMD EPYC).", "r²SCAN relaxation in a fixed cell, 3 runs (16 k-points): from 19 s (54 atoms, 4 steps) to 37 s (53 atoms, 7 steps) on 16 vCPUs (AMD EPYC), summing to 77 s.", "r²SCAN single point, 5 runs (53 atoms): from 27 s to 49 s (both of those: 16 k-points, spin-polarised) on 16 vCPUs (AMD EPYC), summing to 2.9 min.", "r²SCAN single point, 3 runs: from 5 s (2 atoms, 432 k-points) to 27 s (53 atoms, 16 k-points) on 4 vCPUs (AMD EPYC), summing to 39 s.", "Together these used 82 vCPU-minutes.", "Its runs, timed or not, include those on the perfect crystal, but not any shared ones behind its element's energy."]}}